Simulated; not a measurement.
{"formula": "Zr2Al3C4", "space_group": "P6_3/mmc", "property": "orbital make-up of the electronic states", "method": {"name": "r²SCAN, with Löwdin's projections of the states", "program": "our DFT code", "known_error": "In our tests on 61 crystals, our DFT code and VASP agreed within 0.05 eV on a centre and 1 point on a share nine times in ten, but another choice of orbitals often changes a share by 10 to 60% of itself, and typically moves a centre by 0.1 eV, or by 0.3 for an early metal's d and 0.7 for a metal's p."}, "notes": ["Our DFT code projects the states on free atoms' orbitals, made orthogonal by Löwdin's method, and our own script averages over energy, so counts and shares are approximate.", "A shell's centre is the mean energy of the middle 80% of its filled states, over all its element's atoms, and its marks are the means around their 10% and 90% points. Its count includes its share of the bonds, so a formally empty shell has one too.", "Energies are from the Fermi level, and states are counted down to −17 eV. A shell may have gaps between its marks, so its centre is a mean and needn't be a level. Weight in a distant band can pull a mark far out, and the centre too.", "Densities of states are of both spins, and are converged to about 5%, except beside narrow peaks and in dips. Those at the Fermi level are averaged over about 0.1 eV, so beside a steep edge they take in its tail.", "The rest of the states lies in shells that aren't named, such as most elements' outer s, or in no orbital, as between the atoms. Most metals' empty p shells aren't projected on, so their neighbours' counts and shares take in part of that weight."], "structure": {"cell": {"a": 3.349, "c": 22.228}, "sites": [["Zr", "4f", "1/3", "2/3", 0.5587], ["Al", "2c", "1/3", "2/3", 0.25], ["Al", "4e", 0, 0, 0.1597], ["C", "2a", 0, 0, 0], ["C", "2b", 0, 0, 0.25], ["C", "4f", "1/3", "2/3", 0.1289]], "relaxed_in": "r²SCAN", "starting_structure": "a calculated one from the Materials Project"}, "values": {"filled_shells": {"Zr 4d": {"electrons_per_atom": 2.8, "centre_eV": null, "lower_mark_eV": null, "upper_mark_eV": -1.2}, "Al 3p": {"electrons_per_atom": 1.5, "centre_eV": null, "lower_mark_eV": null, "upper_mark_eV": -2.8}, "C 2p": {"electrons_per_atom": 3.7, "centre_eV": -3.72, "lower_mark_eV": -6.5, "upper_mark_eV": -1.9}}, "states_at_the_fermi_level_per_eV_per_atom": 0.1, "mean_states_per_eV_per_atom_in_ranges_from_the_fermi_level": {"−1.5 to 0 eV": 0.1, "−0.3 to 0 eV": 0.099, "0 to 0.3 eV": 0.11, "0 to 1.5 eV": 0.15}, "shares_at_the_fermi_level_percent": {"Zr 4d": 65, "C 2p": 26, "Al 3p": 3, "the rest": 6}, "states_at_the_fermi_level_per_eV_per_atom_of_its_element": {"Zr 4d": 0.3, "Al 3p": 0.009, "C 2p": 0.061}}, "ground_state": {"method": "r²SCAN", "program": "our DFT code", "energy_above_hull_meV_per_atom": 0, "magnetic_order": "none"}, "notes_on_the_results": {"notes": ["Part of Zr 4d lies far down, among the s bands, which pull its lower mark down to −9.6 eV, and can pull its centre too, which comes out at −3.84 eV, so neither is given as a value.", "Part of Al 3p lies far down, among the s bands, which pull its lower mark down to −13.1 eV, and can pull its centre too, which comes out at −7.28 eV, so neither is given as a value.", "Within 1.5 eV of the Fermi level the density of states, per eV and atom and averaged over about 0.1 eV, is highest (0.22) at the upper end of that range. Within 1.5 eV of the Fermi level it is lowest (0.082) at −0.65 eV."]}, "run_times": {"this_property": ["Our DFT code, r²SCAN single point with density of states (18 atoms, 432 k-points, 1,587-point k-mesh for the density of states): 90 s on 4 vCPUs (Intel Xeon Platinum 8259CL)."]}}